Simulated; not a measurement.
{"formula": "BaGa2As2", "space_group": "P2_1/c", "property": "effective masses", "method": {"name": "HSE06 with spin–orbit coupling and without phonons, as the bare bands' conductivity masses, averaged over each edge's carriers at 300 K", "program": "dft", "known_error": "In our tests on 15 crystals without moments and with gaps over 1 eV, HSE06's electron masses were typically 10% from the measured ones, while holes' are less sure."}, "notes": ["Coordinates of k are in the reciprocal axes of the conventional cell.", "The remaining notes are on the crystal's structure and ground state.", "The gap in r²SCAN+rVV10 is typically 20 to 30% too narrow, by our tests."], "caution": "The crystal's structure or ground state is in some doubt; see the notes after the results.", "values": {"electron_mass_mₑ": 0.46, "electron_mass_in_the_lightest_direction_mₑ": 0.25, "electron_mass_in_the_heaviest_direction_mₑ": 0.91, "electron_density_of_states_mass_mₑ": 1.3, "effective_density_of_conduction_states_at_300_K_per_cm3": 3.9e+19, "hole_mass_mₑ": 0.61, "hole_mass_in_the_lightest_direction_mₑ": 0.45, "hole_mass_in_the_heaviest_direction_mₑ": 1.0, "hole_density_of_states_mass_mₑ": 1.5, "effective_density_of_valence_states_at_300_K_per_cm3": 4.8e+19}, "structure": {"cell": {"a": 7.475, "b": 9.888, "c": 7.627, "beta": 115.39}, "sites": [["Ba", "4e", 0.0867, 0.1009, 0.2808], ["Ga", "4e", 0.4378, 0.0137, 0.7593], ["Ga", "4e", 0.4446, 0.7101, 0.8691], ["As", "4e", 0.2351, 0.6805, 0.0488], ["As", "4e", 0.2881, 0.1106, 0.9695]], "relaxed_in": "r²SCAN+rVV10", "starting_structure": "a measured one from the Crystallography Open Database"}, "ground_state": {"method": "r²SCAN+rVV10", "program": "dft", "energy_above_hull_meV_per_atom": 0, "magnetic_order": "none"}, "notes_on_the_results": {"notes": ["Electrons at 300 K, from the DFT code's levels in HSE06, with spin–orbit coupling. The sums are on a k-mesh of 5,184 points, which is filled where there are carriers. HSE06's levels were found at 694 distinct points, and give a gap of 1.70 eV. Of the electrons, 75% lie in two valleys near k = (0.31, 0, −0.03), 10% in two valleys near k = (0.29, 0, −0.31), 0.04 eV further from the gap and 15% in two valleys that take in k = (0.25, 0.45, −0.47) and the points equivalent to it, 0.06 eV further from the gap.", "Over all their valleys, the conductivity mass is 0.25 mₑ at 4° from c, 0.69 at 4° from the normal to the bc plane and 0.91 along b, with a harmonic mean of 0.46. The density-of-states mass is 1.34 mₑ, and so the complexity factor is 5.0, which is that mass over the conductivity mass's harmonic mean in all three directions, both unrounded, to the power 3/2. Somewhere among the calculated states within 0.1 eV of the edge and the valleys within 0.2 eV, the band meets the next.", "HSE06 can misplace one valley against another by 0.1 eV. The assured values, the least that are left with any one moved that far, though none beyond 0.2 eV is moved towards the edge, are 0.99 mₑ for the density-of-states mass and 3.5 for the complexity factor. With such a move either way, of the farther valleys too, or with none, the conductivity mass is estimated at 0.20 to 0.48 mₑ in whichever direction is then lightest, and 0.77 to 1.35 in the heaviest.", "Holes at 300 K, from the DFT code's levels in HSE06, with spin–orbit coupling. The sums are on a k-mesh of 2,016 points, which is filled where there are carriers. HSE06's levels were found at 183 distinct points, and give a gap of 1.72 eV. The holes lie in four valleys near k = (0.14, 0.28, −0.21).", "Over all their valleys, the conductivity mass is 0.45 mₑ at 22° from c, 0.58 along b and 1.00 at 22° from the normal to the bc plane, with a harmonic mean of 0.61. The density-of-states mass is 1.54 mₑ, and so the complexity factor is 4.1, which is that mass over the conductivity mass's harmonic mean in all three directions, both unrounded, to the power 3/2. Among the calculated states within 0.1 eV of the edge, the next band lies at least 0.05 eV lower at the same wavevector.", "The remaining notes are on the crystal's structure and ground state.", "Learned potentials relaxed some other structures of this formula and put them higher, and DFT didn't calculate them, so one may still be lower."]}, "run_times": {"this_property": ["HSE06 single point with band energies (20 atoms, 45 k-points, bands at 4 k-points): 52 s on 32 vCPUs (AMD EPYC).", "r²SCAN single point with band energies, 2 runs (20 atoms, 20 k-points): 18 s (bands at 52 k-points) and 58 s (bands at 53 k-points) on 16 vCPUs.", "r²SCAN+SOC single point with band energies, 104 runs (20 atoms, 20 k-points): from 45 s (bands at 1 k-point) to 2.9 min (bands at 28 k-points) on 32 vCPUs (AMD EPYC), summing to 3.6 h.", "HSE06+SOC single point with band energies, 116 runs (20 atoms, 8 k-points): from 2.3 min (bands at 2 k-points) to 6.9 min (bands at 8 k-points) on 32 vCPUs (AMD EPYC), summing to 9.6 h.", "Together these used 423 vCPU-hours."]}}